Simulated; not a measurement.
{"material": "amorphous La₁O₁.₂₉N₀.₁₄ on 4H-SiC", "family": "amorphous insulators on GaN and silicon carbide", "design": {"channel": "4H-SiC", "host": "La", "guest": "La", "share": 0.1, "nitrogen": 0.1}, "what": "one periodic stack of amorphous La₁O₁.₂₉N₀.₁₄ and 4H-SiC(0001), with two interfaces", "formula": "La34C120H24N6O54Si120", "method": "Quenched from the melt with the learned potential PET-MAD, and partly relaxed in r²SCAN with the channel's inner planes held. The barriers use this stack's line-up, HSE06 edges for the channel, and dielectric-dependent PBE0 edges for the vibrating glass. The channel is two mirrored halves, whose backs are capped with hydrogen and face each other across a gap.", "check_against_measurements": {"summary": "Barriers for holes were compared with 18 photoemission values from three groups, mostly of simple oxides on GaN. A change of insulator within one group's values was 0.63 eV off, against 1.03 eV for predicting no change, but among the metal oxides alone it was hardly better than predicting no change. Barriers for electrons failed the same check (1.6 eV off, no better than no change), and oxynitrides, the interface's own dipole and the other properties are unchecked.", "properties": {"barrier for holes": {"bar": "missed, with an error in a change of 0.63 eV, where 0.5 was allowed and predicting no change gives 1.03", "least_change_taken_as_resolved": "0.65 eV"}}, "failed": {"barrier for electrons": "an error in a change of 1.63 eV, against a bar of 0.50 and 1.60 for predicting no change"}}, "known_limit": "Against 12 measured cases on GaN and SiC, ten of this method's conduction edges were within about 0.8 eV, as often high as low. MgO's was about 3 eV too low, and that of an oxide of Al and Ti 1.5 eV too high. So a change in the barrier for electrons between insulators was no better than predicting none.", "caveats": ["By our own rule, a cell is partly crystallised if its cations' strongest Bragg peak is over half a perfect crystal's. Glassy ones have 0.15 to 0.4 of it, and some lie between.", "The hybrid's gaps of these glasses can miss those of real films by about 2 eV either way. Silica's is 9.9 eV against a measured 8.9 (Afanas'ev and Stesmans, 2000), and MgO's barriers on GaN are 2.3 eV for holes and 0.1 for electrons, against a measured 1.2 and 2.8 (Supardan and colleagues, 2019)."], "quench_ps": 13.8, "partly_crystallised": false, "strongest_bragg_peak_of_the_cations": 0.446, "barriers_ev": {"electrons": 0.139, "holes": 0.641}, "r2scan_gap_at_one_k_point_ev": 1.625, "largest_force_left_ev_angstrom": 0.132, "structure_from_learned_potential": {"lattice_angstrom": [[9.228, 5.328, 0.0], [-9.228, 5.328, 0.0], [0.0, 0.0, 46.324]], "sites_fractional": [["Si", 0.0022, 0.5008, 0.5927], ["Si", 0.1666, 0.8306, 0.5923], ["Si", 0.0007, 0.0023, 0.5928], ["Si", 0.1682, 0.3369, 0.5947], ["Si", 0.3372, 0.6734, 0.5911], ["Si", 0.3316, 0.167, 0.5939], ["Si", 0.5025, 0.5061, 0.5921], ["Si", 0.6704, 0.8404, 0.5907], ["Si", 0.4997, 0.0035, 0.5796], ["Si", 0.6611, 0.3317, 0.5932], ["Si", 0.8338, 0.6694, 0.5941], ["Si", 0.8321, 0.1686, 0.5916], ["C", 0.1675, 0.6669, 0.5779], ["C", 0.3305, 0.001, 0.578], ["C", 0.1676, 0.1694, 0.5794], ["C", 0.3339, 0.5036, 0.5789], ["C", 0.5027, 0.8366, 0.5761], ["C", 0.4975, 0.3343, 0.579], ["C", 0.6696, 0.6718, 0.5784], ["C", 0.8362, 0.0043, 0.5778], ["C", 0.6677, 0.171, 0.5769], ["C", 0.832, 0.5, 0.5799], ["C", 0.0011, 0.8345, 0.5792], ["C", 0.0008, 0.3342, 0.579], ["Si", 0.1659, 0.6659, 0.5373], ["Si", 0.3313, 0.0003, 0.5364], ["Si", 0.1669, 0.1678, 0.5382], ["Si", 0.3326, 0.4998, 0.5378], ["Si", 0.5004, 0.8325, 0.5356], ["Si", 0.4993, 0.3338, 0.5379], ["Si", 0.6678, 0.6674, 0.5376], ["Si", 0.8347, 0.0009, 0.5372], ["Si", 0.6682, 0.1688, 0.536], ["Si", 0.8329, 0.5003, 0.5383], ["Si", 0.9996, 0.833, 0.538], ["Si", 0.0008, 0.3335, 0.5379], ["C", 0.1667, 0.5, 0.5238], ["C", 0.3333, 0.8333, 0.5238], ["C", 0.1667, 1.0, 0.5238], ["C", 0.3333, 0.3333, 0.5238], ["C", 0.5, 0.6667, 0.5238], ["C", 0.5, 0.1667, 0.5238], ["C", 0.6667, 0.5, 0.5238], ["C", 0.8333, 0.8333, 0.5238], ["C", 0.6667, 1.0, 0.5238], ["C", 0.8333, 0.3333, 0.5238], ["C", 0.0, 0.6667, 0.5238], ["C", 0.0, 0.1667, 0.5238], ["Si", 0.1667, 0.5, 0.4829], ["Si", 0.3333, 0.8333, 0.4829], ["Si", 0.1667, 1.0, 0.4829], ["Si", 0.3333, 0.3333, 0.4829], ["Si", 0.5, 0.6667, 0.4829], ["Si", 0.5, 0.1667, 0.4829], ["Si", 0.6667, 0.5, 0.4829], ["Si", 0.8333, 0.8333, 0.4829], ["Si", 0.6667, 1.0, 0.4829], ["Si", 0.8333, 0.3333, 0.4829], ["Si", 0.0, 0.6667, 0.4829], ["Si", 0.0, 0.1667, 0.4829], ["C", 0.1667, 0.6667, 0.4693], ["C", 0.3333, 0.0, 0.4693], ["C", 0.1667, 0.1667, 0.4693], ["C", 0.3333, 0.5, 0.4693], ["C", 0.5, 0.8333, 0.4693], ["C", 0.5, 0.3333, 0.4693], ["C", 0.6667, 0.6667, 0.4693], ["C", 0.8333, 0.0, 0.4693], ["C", 0.6667, 0.1667, 0.4693], ["C", 0.8333, 0.5, 0.4693], ["C", 0.0, 0.8333, 0.4693], ["C", 0.0, 0.3333, 0.4693], ["Si", 0.1667, 0.6667, 0.4285], ["Si", 0.3333, 0.0, 0.4285], ["Si", 0.1667, 0.1667, 0.4285], ["Si", 0.3333, 0.5, 0.4285], ["Si", 0.5, 0.8333, 0.4285], ["Si", 0.5, 0.3333, 0.4285], ["Si", 0.6667, 0.6667, 0.4285], ["Si", 0.8333, 0.0, 0.4285], ["Si", 0.6667, 0.1667, 0.4285], ["Si", 0.8333, 0.5, 0.4285], ["Si", 0.0, 0.8333, 0.4285], ["Si", 0.0, 0.3333, 0.4285], ["C", 1.0, 0.5, 0.415], ["C", 0.1667, 0.8333, 0.415], ["C", 0.0, 0.0, 0.415], ["C", 0.1667, 0.3333, 0.415], ["C", 0.3333, 0.6667, 0.415], ["C", 0.3333, 0.1667, 0.415], ["C", 0.5, 0.5, 0.415], ["C", 0.6667, 0.8333, 0.415], ["C", 0.5, 1.0, 0.415], ["C", 0.6667, 0.3333, 0.415], ["C", 0.8333, 0.6667, 0.415], ["C", 0.8333, 0.1667, 0.415], ["Si", 1.0, 0.5, 0.3742], ["Si", 0.1667, 0.8333, 0.3742], ["Si", 0.0, 0.0, 0.3742], ["Si", 0.1667, 0.3333, 0.3742], ["Si", 0.3333, 0.6667, 0.3742], ["Si", 0.3333, 0.1667, 0.3742], ["Si", 0.5, 0.5, 0.3742], ["Si", 0.6667, 0.8333, 0.3742], ["Si", 0.5, 1.0, 0.3742], ["Si", 0.6667, 0.3333, 0.3742], ["Si", 0.8333, 0.6667, 0.3742], ["Si", 0.8333, 0.1667, 0.3742], ["C", 0.1667, 0.6667, 0.3606], ["C", 0.3333, 0.0, 0.3606], ["C", 0.1667, 0.1667, 0.3606], ["C", 0.3333, 0.5, 0.3606], ["C", 0.5, 0.8333, 0.3606], ["C", 0.5, 0.3333, 0.3606], ["C", 0.6667, 0.6667, 0.3606], ["C", 0.8333, 0.0, 0.3606], ["C", 0.6667, 0.1667, 0.3606], ["C", 0.8333, 0.5, 0.3606], ["C", 0.0, 0.8333, 0.3606], ["C", 0.0, 0.3333, 0.3606], ["H", 0.1667, 0.6667, 0.3375], ["H", 0.3333, 0.0, 0.3375], ["H", 0.1667, 0.1667, 0.3375], ["H", 0.3333, 0.5, 0.3375], ["H", 0.5, 0.8333, 0.3375], ["H", 0.5, 0.3333, 0.3375], ["H", 0.6667, 0.6667, 0.3375], ["H", 0.8333, 0.0, 0.3375], ["H", 0.6667, 0.1667, 0.3375], ["H", 0.8333, 0.5, 0.3375], ["H", 0.0, 0.8333, 0.3375], ["H", 0.0, 0.3333, 0.3375], ["Si", 0.9978, 0.4972, 0.999], ["Si", 0.1655, 0.835, 0.9971], ["Si", 0.0029, 0.0065, 0.9996], ["Si", 0.1737, 0.3382, 0.0006], ["Si", 0.34, 0.6681, 0.9989], ["Si", 0.3312, 0.1695, 0.9994], ["Si", 0.5005, 0.4993, 0.0052], ["Si", 0.6698, 0.832, 0.9989], ["Si", 0.5003, 0.9983, 0.9986], ["Si", 0.6618, 0.3281, 0.9994], ["Si", 0.8272, 0.6574, 0.9989], ["Si", 0.8323, 0.1657, 0.9981], ["C", 0.1683, 0.6675, 0.0115], ["C", 0.3326, 0.0003, 0.0121], ["C", 0.1678, 0.1691, 0.0143], ["C", 0.3354, 0.5034, 0.0151], ["C", 0.5035, 0.8339, 0.013], ["C", 0.4991, 0.3312, 0.0145], ["C", 0.6689, 0.6672, 0.0142], ["C", 0.8333, 0.0005, 0.0129], ["C", 0.6663, 0.1647, 0.013], ["C", 0.8308, 0.4955, 0.0133], ["C", 0.9968, 0.8315, 0.0116], ["C", 0.0007, 0.3321, 0.0126], ["Si", 0.1671, 0.6672, 0.0533], ["Si", 0.3329, 0.9997, 0.0535], ["Si", 0.1666, 0.1668, 0.0545], ["Si", 0.3336, 0.5008, 0.0553], ["Si", 0.5007, 0.8337, 0.0539], ["Si", 0.4998, 0.3327, 0.0549], ["Si", 0.6673, 0.6671, 0.0548], ["Si", 0.8331, 0.0003, 0.0538], ["Si", 0.6668, 0.1662, 0.0538], ["Si", 0.833, 0.4992, 0.054], ["Si", 0.9995, 0.8328, 0.0533], ["Si", 0.9996, 0.3328, 0.0538], ["C", 0.1667, 0.5, 0.0678], ["C", 0.3333, 0.8333, 0.0678], ["C", 0.1667, 1.0, 0.0678], ["C", 0.3333, 0.3333, 0.0678], ["C", 0.5, 0.6667, 0.0678], ["C", 0.5, 0.1667, 0.0678], ["C", 0.6667, 0.5, 0.0678], ["C", 0.8333, 0.8333, 0.0678], ["C", 0.6667, 1.0, 0.0678], ["C", 0.8333, 0.3333, 0.0678], ["C", 0.0, 0.6667, 0.0678], ["C", 0.0, 0.1667, 0.0678], ["Si", 0.1667, 0.5, 0.1087], ["Si", 0.3333, 0.8333, 0.1087], ["Si", 0.1667, 1.0, 0.1087], ["Si", 0.3333, 0.3333, 0.1087], ["Si", 0.5, 0.6667, 0.1087], ["Si", 0.5, 0.1667, 0.1087], ["Si", 0.6667, 0.5, 0.1087], ["Si", 0.8333, 0.8333, 0.1087], ["Si", 0.6667, 1.0, 0.1087], ["Si", 0.8333, 0.3333, 0.1087], ["Si", 0.0, 0.6667, 0.1087], ["Si", 0.0, 0.1667, 0.1087], ["C", 0.1667, 0.6667, 0.1223], ["C", 0.3333, 0.0, 0.1223], ["C", 0.1667, 0.1667, 0.1223], ["C", 0.3333, 0.5, 0.1223], ["C", 0.5, 0.8333, 0.1223], ["C", 0.5, 0.3333, 0.1223], ["C", 0.6667, 0.6667, 0.1223], ["C", 0.8333, 0.0, 0.1223], ["C", 0.6667, 0.1667, 0.1223], ["C", 0.8333, 0.5, 0.1223], ["C", 0.0, 0.8333, 0.1223], ["C", 0.0, 0.3333, 0.1223], ["Si", 0.1667, 0.6667, 0.1631], ["Si", 0.3333, 0.0, 0.1631], ["Si", 0.1667, 0.1667, 0.1631], ["Si", 0.3333, 0.5, 0.1631], ["Si", 0.5, 0.8333, 0.1631], ["Si", 0.5, 0.3333, 0.1631], ["Si", 0.6667, 0.6667, 0.1631], ["Si", 0.8333, 0.0, 0.1631], ["Si", 0.6667, 0.1667, 0.1631], ["Si", 0.8333, 0.5, 0.1631], ["Si", 0.0, 0.8333, 0.1631], ["Si", 0.0, 0.3333, 0.1631], ["C", 1.0, 0.5, 0.1765], ["C", 0.1667, 0.8333, 0.1765], ["C", 0.0, 0.0, 0.1765], ["C", 0.1667, 0.3333, 0.1765], ["C", 0.3333, 0.6667, 0.1765], ["C", 0.3333, 0.1667, 0.1765], ["C", 0.5, 0.5, 0.1765], ["C", 0.6667, 0.8333, 0.1765], ["C", 0.5, 1.0, 0.1765], ["C", 0.6667, 0.3333, 0.1765], ["C", 0.8333, 0.6667, 0.1765], ["C", 0.8333, 0.1667, 0.1765], ["Si", 1.0, 0.5, 0.2174], ["Si", 0.1667, 0.8333, 0.2174], ["Si", 0.0, 0.0, 0.2174], ["Si", 0.1667, 0.3333, 0.2174], ["Si", 0.3333, 0.6667, 0.2174], ["Si", 0.3333, 0.1667, 0.2174], ["Si", 0.5, 0.5, 0.2174], ["Si", 0.6667, 0.8333, 0.2174], ["Si", 0.5, 1.0, 0.2174], ["Si", 0.6667, 0.3333, 0.2174], ["Si", 0.8333, 0.6667, 0.2174], ["Si", 0.8333, 0.1667, 0.2174], ["C", 0.1667, 0.6667, 0.231], ["C", 0.3333, 0.0, 0.231], ["C", 0.1667, 0.1667, 0.231], ["C", 0.3333, 0.5, 0.231], ["C", 0.5, 0.8333, 0.231], ["C", 0.5, 0.3333, 0.231], ["C", 0.6667, 0.6667, 0.231], ["C", 0.8333, 0.0, 0.231], ["C", 0.6667, 0.1667, 0.231], ["C", 0.8333, 0.5, 0.231], ["C", 0.0, 0.8333, 0.231], ["C", 0.0, 0.3333, 0.231], ["H", 0.1667, 0.6667, 0.2541], ["H", 0.3333, 0.0, 0.2541], ["H", 0.1667, 0.1667, 0.2541], ["H", 0.3333, 0.5, 0.2541], ["H", 0.5, 0.8333, 0.2541], ["H", 0.5, 0.3333, 0.2541], ["H", 0.6667, 0.6667, 0.2541], ["H", 0.8333, 0.0, 0.2541], ["H", 0.6667, 0.1667, 0.2541], ["H", 0.8333, 0.5, 0.2541], ["H", 0.0, 0.8333, 0.2541], ["H", 0.0, 0.3333, 0.2541], ["O", 0.4359, 0.2553, 0.7121], ["La", 0.7185, 0.5889, 0.8654], ["La", 0.5241, 0.9707, 0.6439], ["O", 0.8308, 0.6713, 0.6295], ["N", 0.304, 0.2862, 0.7836], ["O", 0.6207, 0.2094, 0.7592], ["O", 0.0387, 0.6834, 0.6839], ["O", 0.8307, 0.1629, 0.9624], ["O", 0.9984, 0.4152, 0.9079], ["La", 0.5044, 0.5358, 0.7947], ["O", 0.5128, 0.7668, 0.787], ["O", 0.5015, 0.9923, 0.9635], ["La", 0.6521, 0.9651, 0.9271], ["La", 0.9285, 0.1241, 0.6629], ["La", 0.2096, 0.6224, 0.6627], ["La", 0.8777, 0.9077, 0.7367], ["O", 0.4105, 0.5949, 0.6829], ["La", 0.6581, 0.457, 0.7312], ["N", 0.0911, 0.2453, 0.8531], ["O", 0.5601, 0.4153, 0.905], ["O", 0.6415, 0.9537, 0.8709], ["O", 0.0121, 0.0271, 0.9647], ["O", 0.182, 0.8325, 0.627], ["La", 0.654, 0.0316, 0.7848], ["O", 0.4726, 0.031, 0.8159], ["La", 0.0255, 0.432, 0.8592], ["O", 0.5109, 0.518, 0.6269], ["O", 0.0138, 0.5059, 0.6279], ["La", 0.4466, 0.7132, 0.7273], ["O", 0.8049, 0.134, 0.8241], ["La", 0.8791, 0.9997, 0.8593], ["O", 0.7974, 0.4135, 0.8589], ["La", 0.1416, 0.7717, 0.7311], ["O", 0.9879, 0.4912, 0.9639], ["O", 0.8018, 0.634, 0.9638], ["La", 0.9281, 0.6306, 0.8043], ["O", 0.2159, 0.6738, 0.8467], ["La", 0.272, 0.6925, 0.7954], ["N", 0.1213, 0.9853, 0.7376], ["La", 0.1107, 0.9255, 0.6639], ["La", 0.9477, 0.3868, 0.7456], ["O", 0.9041, 0.5899, 0.7531], ["La", 0.0657, 0.2465, 0.8013], ["O", 0.8946, 0.021, 0.9091], ["O", 0.3318, 0.1857, 0.9647], ["La", 0.0384, 0.2439, 0.9324], ["O", 0.6632, 0.0016, 0.6821], ["O", 0.3636, 0.7122, 0.6254], ["La", 0.3795, 0.3461, 0.6619], ["La", 0.2155, 0.2307, 0.7318], ["O", 0.1623, 0.822, 0.7876], ["O", 0.1722, 0.3415, 0.6299], ["O", 0.6612, 0.8584, 0.6254], ["O", 0.9996, 0.7045, 0.9042], ["O", 0.3549, 0.844, 0.9027], ["O", 0.152, 0.1855, 0.6827], ["La", 0.1567, 0.8524, 0.8677], ["O", 0.4812, 0.5448, 0.8456], ["O", 0.9938, 0.0007, 0.6281], ["La", 0.3456, 0.076, 0.7804], ["O", 0.6397, 0.7227, 0.9039], ["La", 0.4955, 0.5467, 0.9382], ["O", 0.6399, 0.3151, 0.9647], ["O", 0.6761, 0.8182, 0.9638], ["O", 0.357, 0.6633, 0.9639], ["N", 0.9255, 0.1415, 0.7555], ["O", 0.6467, 0.3074, 0.6279], ["O", 0.4124, 0.9155, 0.7467], ["O", 0.2025, 0.3607, 0.9662], ["O", 0.8075, 0.162, 0.6262], ["La", 0.4428, 0.7189, 0.8725], ["O", 0.8816, 0.8975, 0.6866], ["La", 0.9184, 0.8332, 0.9344], ["La", 0.4086, 0.0974, 0.9299], ["O", 0.2875, 0.0916, 0.8846], ["O", 0.6505, 0.5103, 0.683], ["O", 0.6929, 0.5276, 0.8102], ["La", 0.6648, 0.7132, 0.6625], ["La", 0.179, 0.6559, 0.9327], ["O", 0.6249, 0.6518, 0.7432], ["La", 0.628, 0.1539, 0.8565], ["O", 0.0392, 0.4601, 0.7996], ["La", 0.3247, 0.3216, 0.8711], ["O", 0.1596, 0.8371, 0.9616], ["O", 0.3517, 0.8861, 0.6811], ["N", 0.2036, 0.5741, 0.7403], ["O", 0.6417, 0.1713, 0.9079], ["La", 0.5444, 0.1035, 0.7131], ["O", 0.7846, 0.3414, 0.7057], ["La", 0.8219, 0.4709, 0.6604], ["La", 0.7877, 0.4133, 0.9266], ["O", 0.3263, 0.1504, 0.629], ["O", 0.3129, 0.4971, 0.9024], ["N", 0.9304, 0.8007, 0.8457]]}, "structure_after_r2scan": {"lattice_angstrom": [[9.228, 5.328, 0.0], [-9.228, 5.328, 0.0], [0.0, 0.0, 46.324]], "sites_fractional": [["Si", 0.001, 0.4986, 0.5927], ["Si", 0.1652, 0.8279, 0.5921], ["Si", 0.0009, 0.0002, 0.5929], ["Si", 0.1681, 0.3356, 0.5946], ["Si", 0.3371, 0.6717, 0.5906], ["Si", 0.3316, 0.1658, 0.5935], ["Si", 0.5008, 0.5026, 0.5921], ["Si", 0.6715, 0.8397, 0.5908], ["Si", 0.4991, 0.0016, 0.5791], ["Si", 0.6599, 0.3291, 0.5929], ["Si", 0.8327, 0.6667, 0.5943], ["Si", 0.8328, 0.1671, 0.5917], ["C", 0.1669, 0.6649, 0.5778], ["C", 0.3302, 0.9992, 0.5778], ["C", 0.1672, 0.1679, 0.5794], ["C", 0.3337, 0.5022, 0.5788], ["C", 0.503, 0.8356, 0.576], ["C", 0.4974, 0.3327, 0.5787], ["C", 0.6684, 0.6696, 0.5787], ["C", 0.8367, 0.0031, 0.5778], ["C", 0.6673, 0.1685, 0.5768], ["C", 0.8314, 0.4982, 0.5799], ["C", 0.0001, 0.8324, 0.5792], ["C", 0.0006, 0.333, 0.5789], ["Si", 0.1655, 0.6651, 0.5374], ["Si", 0.3309, 0.9999, 0.5362], ["Si", 0.1669, 0.1677, 0.5383], ["Si", 0.3323, 0.4994, 0.5379], ["Si", 0.5006, 0.8323, 0.5354], ["Si", 0.4992, 0.3337, 0.5379], ["Si", 0.6678, 0.6672, 0.5379], ["Si", 0.8351, 0.0007, 0.5374], ["Si", 0.6684, 0.1685, 0.5359], ["Si", 0.8327, 0.5001, 0.5384], ["Si", 0.9991, 0.8323, 0.5381], ["Si", 0.0009, 0.333, 0.538], ["C", 0.1667, 0.5, 0.5238], ["C", 0.3333, 0.8333, 0.5238], ["C", 0.1667, 1.0, 0.5238], ["C", 0.3333, 0.3333, 0.5238], ["C", 0.5, 0.6667, 0.5238], ["C", 0.5, 0.1667, 0.5238], ["C", 0.6667, 0.5, 0.5238], ["C", 0.8333, 0.8333, 0.5238], ["C", 0.6667, 1.0, 0.5238], ["C", 0.8333, 0.3333, 0.5238], ["C", 0.0, 0.6667, 0.5238], ["C", 0.0, 0.1667, 0.5238], ["Si", 0.1667, 0.5, 0.4829], ["Si", 0.3333, 0.8333, 0.4829], ["Si", 0.1667, 1.0, 0.4829], ["Si", 0.3333, 0.3333, 0.4829], ["Si", 0.5, 0.6667, 0.4829], ["Si", 0.5, 0.1667, 0.4829], ["Si", 0.6667, 0.5, 0.4829], ["Si", 0.8333, 0.8333, 0.4829], ["Si", 0.6667, 1.0, 0.4829], ["Si", 0.8333, 0.3333, 0.4829], ["Si", 0.0, 0.6667, 0.4829], ["Si", 0.0, 0.1667, 0.4829], ["C", 0.1667, 0.6667, 0.4693], ["C", 0.3333, 0.0, 0.4693], ["C", 0.1667, 0.1667, 0.4693], ["C", 0.3333, 0.5, 0.4693], ["C", 0.5, 0.8333, 0.4693], ["C", 0.5, 0.3333, 0.4693], ["C", 0.6667, 0.6667, 0.4693], ["C", 0.8333, 0.0, 0.4693], ["C", 0.6667, 0.1667, 0.4693], ["C", 0.8333, 0.5, 0.4693], ["C", 0.0, 0.8333, 0.4693], ["C", 0.0, 0.3333, 0.4693], ["Si", 0.1667, 0.6667, 0.4285], ["Si", 0.3333, 0.0, 0.4285], ["Si", 0.1667, 0.1667, 0.4285], ["Si", 0.3333, 0.5, 0.4285], ["Si", 0.5, 0.8333, 0.4285], ["Si", 0.5, 0.3333, 0.4285], ["Si", 0.6667, 0.6667, 0.4285], ["Si", 0.8333, 0.0, 0.4285], ["Si", 0.6667, 0.1667, 0.4285], ["Si", 0.8333, 0.5, 0.4285], ["Si", 0.0, 0.8333, 0.4285], ["Si", 0.0, 0.3333, 0.4285], ["C", 1.0, 0.5, 0.415], ["C", 0.1667, 0.8333, 0.415], ["C", 0.0, 0.0, 0.415], ["C", 0.1667, 0.3333, 0.415], ["C", 0.3333, 0.6667, 0.415], ["C", 0.3333, 0.1667, 0.415], ["C", 0.5, 0.5, 0.415], ["C", 0.6667, 0.8333, 0.415], ["C", 0.5, 1.0, 0.415], ["C", 0.6667, 0.3333, 0.415], ["C", 0.8333, 0.6667, 0.415], ["C", 0.8333, 0.1667, 0.415], ["Si", 1.0, 0.5, 0.3742], ["Si", 0.1667, 0.8333, 0.3742], ["Si", 0.0, 0.0, 0.3742], ["Si", 0.1667, 0.3333, 0.3742], ["Si", 0.3333, 0.6667, 0.3742], ["Si", 0.3333, 0.1667, 0.3742], ["Si", 0.5, 0.5, 0.3742], ["Si", 0.6667, 0.8333, 0.3742], ["Si", 0.5, 1.0, 0.3742], ["Si", 0.6667, 0.3333, 0.3742], ["Si", 0.8333, 0.6667, 0.3742], ["Si", 0.8333, 0.1667, 0.3742], ["C", 0.1667, 0.6667, 0.3606], ["C", 0.3333, 0.0, 0.3606], ["C", 0.1667, 0.1667, 0.3606], ["C", 0.3333, 0.5, 0.3606], ["C", 0.5, 0.8333, 0.3606], ["C", 0.5, 0.3333, 0.3606], ["C", 0.6667, 0.6667, 0.3606], ["C", 0.8333, 0.0, 0.3606], ["C", 0.6667, 0.1667, 0.3606], ["C", 0.8333, 0.5, 0.3606], ["C", 0.0, 0.8333, 0.3606], ["C", 0.0, 0.3333, 0.3606], ["H", 0.1667, 0.6667, 0.3375], ["H", 0.3333, 0.0, 0.3375], ["H", 0.1667, 0.1667, 0.3375], ["H", 0.3333, 0.5, 0.3375], ["H", 0.5, 0.8333, 0.3375], ["H", 0.5, 0.3333, 0.3375], ["H", 0.6667, 0.6667, 0.3375], ["H", 0.8333, 0.0, 0.3375], ["H", 0.6667, 0.1667, 0.3375], ["H", 0.8333, 0.5, 0.3375], ["H", 0.0, 0.8333, 0.3375], ["H", 0.0, 0.3333, 0.3375], ["Si", 0.9937, 0.495, 0.9999], ["Si", 0.1647, 0.831, 0.9968], ["Si", 0.0002, 0.9999, 0.9993], ["Si", 0.1672, 0.3354, 0.0004], ["Si", 0.3422, 0.6686, 0.9991], ["Si", 0.3289, 0.1691, 0.9986], ["Si", 0.4995, 0.4994, 0.0105], ["Si", 0.6702, 0.8322, 0.0], ["Si", 0.5003, 0.9973, 0.999], ["Si", 0.6624, 0.3291, 0.9995], ["Si", 0.8248, 0.6545, 0.0001], ["Si", 0.8329, 0.1646, 0.9973], ["C", 0.1681, 0.665, 0.0115], ["C", 0.3316, 0.0002, 0.0115], ["C", 0.1652, 0.1669, 0.0136], ["C", 0.3331, 0.5003, 0.0149], ["C", 0.5033, 0.8336, 0.0136], ["C", 0.4976, 0.3308, 0.0142], ["C", 0.6667, 0.6658, 0.0152], ["C", 0.8343, 0.0003, 0.013], ["C", 0.6665, 0.1648, 0.0126], ["C", 0.829, 0.4942, 0.0143], ["C", 0.9962, 0.8282, 0.0118], ["C", 0.9981, 0.3309, 0.0131], ["Si", 0.1673, 0.6671, 0.0531], ["Si", 0.3322, 0.9996, 0.0531], ["Si", 0.1657, 0.1659, 0.054], ["Si", 0.3323, 0.5002, 0.0557], ["Si", 0.5007, 0.8341, 0.054], ["Si", 0.4995, 0.3317, 0.0554], ["Si", 0.6676, 0.6677, 0.0558], ["Si", 0.8334, 0.001, 0.0537], ["Si", 0.6676, 0.1663, 0.0535], ["Si", 0.833, 0.4986, 0.0544], ["Si", 0.9997, 0.8321, 0.0533], ["Si", 0.9986, 0.3318, 0.0538], ["C", 0.1667, 0.5, 0.0678], ["C", 0.3333, 0.8333, 0.0678], ["C", 0.1667, 1.0, 0.0678], ["C", 0.3333, 0.3333, 0.0678], ["C", 0.5, 0.6667, 0.0678], ["C", 0.5, 0.1667, 0.0678], ["C", 0.6667, 0.5, 0.0678], ["C", 0.8333, 0.8333, 0.0678], ["C", 0.6667, 1.0, 0.0678], ["C", 0.8333, 0.3333, 0.0678], ["C", 0.0, 0.6667, 0.0678], ["C", 0.0, 0.1667, 0.0678], ["Si", 0.1667, 0.5, 0.1087], ["Si", 0.3333, 0.8333, 0.1087], ["Si", 0.1667, 1.0, 0.1087], ["Si", 0.3333, 0.3333, 0.1087], ["Si", 0.5, 0.6667, 0.1087], ["Si", 0.5, 0.1667, 0.1087], ["Si", 0.6667, 0.5, 0.1087], ["Si", 0.8333, 0.8333, 0.1087], ["Si", 0.6667, 1.0, 0.1087], ["Si", 0.8333, 0.3333, 0.1087], ["Si", 0.0, 0.6667, 0.1087], ["Si", 0.0, 0.1667, 0.1087], ["C", 0.1667, 0.6667, 0.1223], ["C", 0.3333, 0.0, 0.1223], ["C", 0.1667, 0.1667, 0.1223], ["C", 0.3333, 0.5, 0.1223], ["C", 0.5, 0.8333, 0.1223], ["C", 0.5, 0.3333, 0.1223], ["C", 0.6667, 0.6667, 0.1223], ["C", 0.8333, 0.0, 0.1223], ["C", 0.6667, 0.1667, 0.1223], ["C", 0.8333, 0.5, 0.1223], ["C", 0.0, 0.8333, 0.1223], ["C", 0.0, 0.3333, 0.1223], ["Si", 0.1667, 0.6667, 0.1631], ["Si", 0.3333, 0.0, 0.1631], ["Si", 0.1667, 0.1667, 0.1631], ["Si", 0.3333, 0.5, 0.1631], ["Si", 0.5, 0.8333, 0.1631], ["Si", 0.5, 0.3333, 0.1631], ["Si", 0.6667, 0.6667, 0.1631], ["Si", 0.8333, 0.0, 0.1631], ["Si", 0.6667, 0.1667, 0.1631], ["Si", 0.8333, 0.5, 0.1631], ["Si", 0.0, 0.8333, 0.1631], ["Si", 0.0, 0.3333, 0.1631], ["C", 1.0, 0.5, 0.1765], ["C", 0.1667, 0.8333, 0.1765], ["C", 0.0, 0.0, 0.1765], ["C", 0.1667, 0.3333, 0.1765], ["C", 0.3333, 0.6667, 0.1765], ["C", 0.3333, 0.1667, 0.1765], ["C", 0.5, 0.5, 0.1765], ["C", 0.6667, 0.8333, 0.1765], ["C", 0.5, 1.0, 0.1765], ["C", 0.6667, 0.3333, 0.1765], ["C", 0.8333, 0.6667, 0.1765], ["C", 0.8333, 0.1667, 0.1765], ["Si", 1.0, 0.5, 0.2174], ["Si", 0.1667, 0.8333, 0.2174], ["Si", 0.0, 0.0, 0.2174], ["Si", 0.1667, 0.3333, 0.2174], ["Si", 0.3333, 0.6667, 0.2174], ["Si", 0.3333, 0.1667, 0.2174], ["Si", 0.5, 0.5, 0.2174], ["Si", 0.6667, 0.8333, 0.2174], ["Si", 0.5, 1.0, 0.2174], ["Si", 0.6667, 0.3333, 0.2174], ["Si", 0.8333, 0.6667, 0.2174], ["Si", 0.8333, 0.1667, 0.2174], ["C", 0.1667, 0.6667, 0.231], ["C", 0.3333, 0.0, 0.231], ["C", 0.1667, 0.1667, 0.231], ["C", 0.3333, 0.5, 0.231], ["C", 0.5, 0.8333, 0.231], ["C", 0.5, 0.3333, 0.231], ["C", 0.6667, 0.6667, 0.231], ["C", 0.8333, 0.0, 0.231], ["C", 0.6667, 0.1667, 0.231], ["C", 0.8333, 0.5, 0.231], ["C", 0.0, 0.8333, 0.231], ["C", 0.0, 0.3333, 0.231], ["H", 0.1667, 0.6667, 0.2541], ["H", 0.3333, 0.0, 0.2541], ["H", 0.1667, 0.1667, 0.2541], ["H", 0.3333, 0.5, 0.2541], ["H", 0.5, 0.8333, 0.2541], ["H", 0.5, 0.3333, 0.2541], ["H", 0.6667, 0.6667, 0.2541], ["H", 0.8333, 0.0, 0.2541], ["H", 0.6667, 0.1667, 0.2541], ["H", 0.8333, 0.5, 0.2541], ["H", 0.0, 0.8333, 0.2541], ["H", 0.0, 0.3333, 0.2541], ["O", 0.4226, 0.2263, 0.7116], ["La", 0.7063, 0.5382, 0.8674], ["La", 0.5219, 0.9745, 0.6425], ["O", 0.8274, 0.6645, 0.6297], ["N", 0.2913, 0.2475, 0.7852], ["O", 0.5932, 0.1656, 0.7604], ["O", 0.0352, 0.665, 0.6843], ["O", 0.8352, 0.1629, 0.9616], ["O", 0.0026, 0.3735, 0.9099], ["La", 0.494, 0.4929, 0.797], ["O", 0.4932, 0.7205, 0.7888], ["O", 0.5012, 0.987, 0.9641], ["La", 0.6354, 0.9273, 0.9289], ["La", 0.9107, 0.0991, 0.6628], ["La", 0.2078, 0.6166, 0.661], ["La", 0.8602, 0.8685, 0.7365], ["O", 0.3958, 0.5769, 0.6831], ["La", 0.6467, 0.4235, 0.7306], ["N", 0.0755, 0.2012, 0.8524], ["O", 0.5156, 0.3317, 0.9052], ["O", 0.6239, 0.8958, 0.8727], ["O", 0.01, 0.0077, 0.9643], ["O", 0.1794, 0.8262, 0.6267], ["La", 0.637, 0.9883, 0.785], ["O", 0.4536, 0.994, 0.8185], ["La", 0.01, 0.3858, 0.8602], ["O", 0.5046, 0.5069, 0.627], ["O", 0.0103, 0.5015, 0.6279], ["La", 0.4262, 0.661, 0.731], ["O", 0.7836, 0.0823, 0.8256], ["La", 0.8658, 0.9535, 0.86], ["O", 0.7808, 0.3585, 0.8656], ["La", 0.1293, 0.7379, 0.733], ["O", 0.9733, 0.4869, 0.9651], ["O", 0.7874, 0.624, 0.9659], ["La", 0.9117, 0.593, 0.8045], ["O", 0.2046, 0.6252, 0.8493], ["La", 0.2543, 0.6462, 0.7979], ["N", 0.1041, 0.9469, 0.7383], ["La", 0.1035, 0.9078, 0.6646], ["La", 0.9294, 0.3462, 0.7461], ["O", 0.8903, 0.5534, 0.7532], ["La", 0.0461, 0.2014, 0.8013], ["O", 0.8752, 0.9831, 0.9094], ["O", 0.3341, 0.1942, 0.9637], ["La", 0.0532, 0.204, 0.9311], ["O", 0.6503, 0.9851, 0.68], ["O", 0.3672, 0.7121, 0.6249], ["La", 0.3645, 0.3319, 0.6617], ["La", 0.2081, 0.1934, 0.7324], ["O", 0.1528, 0.7821, 0.7881], ["O", 0.1744, 0.3419, 0.6298], ["O", 0.6645, 0.8592, 0.6255], ["O", 0.977, 0.6504, 0.9056], ["O", 0.3361, 0.8029, 0.9036], ["O", 0.1374, 0.1668, 0.6839], ["La", 0.1383, 0.8011, 0.8703], ["O", 0.4671, 0.5021, 0.8473], ["O", 0.9946, 0.9956, 0.6281], ["La", 0.337, 0.0429, 0.7826], ["O", 0.6361, 0.6548, 0.9063], ["La", 0.4887, 0.4705, 0.9386], ["O", 0.6354, 0.3214, 0.9649], ["O", 0.6844, 0.8166, 0.9656], ["O", 0.3647, 0.6627, 0.9645], ["N", 0.8822, 0.0869, 0.7579], ["O", 0.6438, 0.2998, 0.6274], ["O", 0.4013, 0.8678, 0.7455], ["O", 0.1878, 0.3611, 0.966], ["O", 0.8083, 0.1617, 0.6263], ["La", 0.4269, 0.6643, 0.8757], ["O", 0.8662, 0.8737, 0.6864], ["La", 0.9077, 0.8, 0.9339], ["La", 0.3862, 0.0631, 0.9304], ["O", 0.2216, 0.0311, 0.8915], ["O", 0.6411, 0.496, 0.6834], ["O", 0.6764, 0.4714, 0.8134], ["La", 0.6481, 0.6979, 0.6615], ["La", 0.1707, 0.6175, 0.9353], ["O", 0.6134, 0.6117, 0.7464], ["La", 0.6146, 0.1012, 0.8578], ["O", 0.0162, 0.4157, 0.8022], ["La", 0.3077, 0.268, 0.8703], ["O", 0.1616, 0.8278, 0.9612], ["O", 0.3446, 0.8924, 0.6787], ["N", 0.1843, 0.526, 0.7441], ["O", 0.6192, 0.1211, 0.909], ["La", 0.5261, 0.0656, 0.7132], ["O", 0.7773, 0.3154, 0.705], ["La", 0.8146, 0.4599, 0.6604], ["La", 0.7873, 0.3568, 0.9269], ["O", 0.3272, 0.1482, 0.6285], ["O", 0.3052, 0.4342, 0.9043], ["N", 0.9115, 0.7487, 0.8464]]}, "definitions": "The barrier for holes is the channel's valence edge less the insulator's, and that for electrons is the insulator's conduction edge less the channel's. By our own rule, the glass's valence edge passes over one filled level for every 20 anions, which in oxides usually puts it 0.2 to 0.7 eV under the highest, and with nitrogen can put it further. Its conduction edge passes over up to as many empty levels that are spread over fewer than ten atoms.", "run_times": ["r²SCAN and HSE06 on the channel's crystal (8 atoms): 8 s on 16 vCPUs (Intel Xeon).", "melt, quench and vibrations of the glass with PET-MAD, 6 runs (90 atoms): 1,530 to 3,086 s each on 4 vCPUs (AMD EPYC).", "r²SCAN relaxation of the glass in the DFT code, 6 runs (90 atoms): 169 to 448 s each on 16 vCPUs (AMD EPYC, Intel Xeon).", "levels of the glass in the DFT code, once with HSE06 and twice with dielectric-dependent PBE0, 6 runs (90 atoms): 265 to 980 s each on 16 vCPUs (AMD EPYC, Intel Xeon).", "melt and quench of the insulator on the channel with PET-MAD, 10 runs (262 atoms): 1,226 to 5,669 s each on 16 vCPUs (AMD EPYC, Intel Xeon).", "r²SCAN relaxation of the stack in the DFT code, 10 runs (358 atoms): 245 to 482 s each on 16 vCPUs (AMD EPYC, Intel Xeon)."]}